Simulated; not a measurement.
{"formula": "NiRh4Ga3", "space_group": "R-3m", "property": "optical response and colour of a metal", "method": {"name": "r²SCAN", "program": "dft", "known_error": "In our tests on 21 metals, its reflectance near 633 nm missed the measured one by 4 percentage points in the median, but by 19 to 28 in copper, TiN and AuAl₂, and in an earlier test by 38 in VN."}, "notes": ["The spectrum is that of independent particles, without local fields or spin–orbit coupling. The free electrons' damping isn't calculated, but taken as 0.1 eV. The transitions between bands are smeared by 0.1 eV, and their lifetimes, which would smooth peaks and dips, are left out.", "A reflectance is a flat surface's at normal incidence, and the colour is that of its mirror reflection in daylight. They and ε are means over polarisations. The film is free-standing and has that mean ε, and the sunlight is AM1.5G. The sphere is far smaller than the wavelength, and a value for a range is a mean over photon energy.", "These are the figures of the magnetic order that is given, and can change much with that order. The plasma energy and colour can be far off if the moments are false.", "The lowest plasmon is taken as the first energy at which ε₁ rises through zero with an ε₂ under 2, or under 5 if that zero is sharp. The strongest peak of energy loss can lie far higher. Over 8 eV ε₁ often grazes zero, so the plasmon can be many eV wide, and another zero could have counted. Its energy hasn't been tested against measurement.", "The remaining notes are on the crystal's structure and ground state.", "r²SCAN can give a metal moments that are too large, or that the real one lacks, and can choose the wrong order."], "caution": "The crystal's structure or ground state is in some doubt; see the notes after the results.", "values": {"unscreened_plasma_energy_of_free_electrons_eV": 3.91, "least_unscreened_plasma_energy_over_polarisations_eV": 3.53, "polarisation_of_plasmon_and_onset": "across c", "lowest_plasmon_eV": 19.71, "interband_onset_eV": null, "reflectance_percent": {"450 nm": 55, "550 nm": 54, "633 nm": 54, "650 nm": 54}, "permittivity_at_633_nm": {"ε1": 2.8, "ε2": 23}, "interband_ε2": {"0.5 eV": 41, "0.75 eV": 29, "1 eV": 26, "1.25 eV": 26, "1.5 eV": 30, "2 eV": 23, "3 eV": 13, "5 eV": 5.5}, "colour_CIELAB": {"L*": 78, "a*": 0, "b*": 0, "C*": 0}, "sunlight_absorbed_by_an_opaque_piece_percent": 44, "daylight_through_a_10_nm_film_percent": 20, "width_of_hyperbolic_range_eV": 0.0, "absorption_of_a_small_sphere_in_water_um2_per_um3": {"400 to 700 nm": 14, "700 to 1350 nm": 4.5}, "mean_interband_ε2_from_800_to_2500_nm": 29}, "structure": {"cell": {"a": 4.21, "c": 20.706}, "sites": [["Ni", "3a", 0, 0, 0], ["Rh", "6c", 0, 0, 0.1262], ["Rh", "6c", 0, 0, 0.3775], ["Ga", "3b", 0, 0, 0.5], ["Ga", "6c", 0, 0, 0.2549]], "relaxed_in": "r²SCAN", "starting_structure": "a guess, made by putting other elements into another crystal's structure, and relaxing or resizing it with learned potentials"}, "ground_state": {"method": "r²SCAN", "program": "dft", "energy_above_hull_meV_per_atom": 0, "magnetic_order": "ferromagnetic"}, "notes_on_the_results": {"notes": ["The free electrons' plasma energy is 3.91 eV (4.1 across c and 3.5 along c). The plasmon is given for light polarised across c, where the crystal conducts best. That polarisation's ε₁ first rises through zero at 0.98 eV, but with an ε₂ of 29 that is too damped to count as a plasmon. The lowest zero that is sharp, or has little loss, is the plasmon at 19.71 eV.", "Up to 8 eV, the mean ε₂ of the transitions between bands has a local peak of 31 at 1.5 eV. For light polarised across c, the ε₂ of the transitions between bands is already over 1 at 0.3 eV, the lowest energy that is looked at, so no onset is given. A clear window, in which it stays under 1 just above the plasmon, is looked for only where the plasmon lies under 5 eV.", "At 633 nm, depending on the polarisation, it reflects 52% across c and 58% along c, a contrast of 6 points.", "Between 0.5 and 5 eV, a small sphere of it in water absorbs with its most prominent peak at 4.80 eV, where its cross-section for each volume is 64 μm² per μm³ and ε is −0.13 + 5.8i for the polarisation that absorbs most. The sphere's plasmon needs ε₁ near −3.5 and a small ε₂.", "From 0.58 eV to 0.98 eV, ε₁ is negative for one polarisation and positive for another, and that is the widest of several such stretches. But to count as hyperbolic it has to be larger in size than ε₂ in both, and no such range is 0.05 eV wide. Within that stretch it comes nearest at 0.77 eV, where ε is −8.5 + 33i across c and 6.9 + 27i along c.", "The remaining notes are on the crystal's structure and ground state.", "Learned potentials relaxed some other structures of this formula and put them higher, and DFT didn't calculate them, so one may still be lower.", "A non-collinear magnetic order, of which none was calculated, is likely to be lower."]}, "run_times": {"this_property": ["r²SCAN single point with independent-particle optics (8 atoms, 864 k-points, 124 bands, k·p interpolation between the k-points, spin-polarised): 3.3 min on 4 vCPUs (AMD EPYC)."]}}